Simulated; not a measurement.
{"title": "S in place of Si, by its depth in Si(001)-2×1, strained by −1.5% in its plane", "sort": "surface segregation", "process": "epitaxy on Si from the vapour, or its doping, pretreatment or contamination", "equation": "S (deep) + Si (shallow) → S (shallow) + Si (deep)", "surface": "Si(001)-2×1, strained by −1.5% in its plane: rows of dimers, eight to a cell. It is clean.", "series": [{"series": "surface segregation, as the dopant changes (crystal: Si; face: (001)-2×1; cover: none; strain: strained by −1.5% in its plane)", "what_changes": "the dopant", "here": "S"}, {"series": "surface segregation, as the strain changes (dopant: S; crystal: Si; face: (001)-2×1; cover: none)", "what_changes": "the strain", "here": "strained by −1.5% in its plane"}, {"series": "surface segregation, as the cover changes (dopant: S; crystal: Si; face: (001)-2×1; strain: strained by −1.5% in its plane)", "what_changes": "the cover", "here": "none"}], "method": {"slab": "The slab has 14 atomic layers, and was built, before its strain, at the bulk's r²SCAN+rVV10 lattice constants. Its lowest two layers are held, as is the underside's ending of H. The top's reconstruction and cover were chosen, and weren't tested against others. The dopant was relaxed from the lattice's sites, and from those with four neighbours in the lattice also with one bond stretched. No other form, such as an interstitial, was searched for. For this record DFT relaxed all but the 64 held atoms of the slab's 256 (Si₂₂₃H₃₂S), in a periodic cell of 15.14 by 15.14 Å at 90° (2.29 nm²) that is 32.5 Å high.", "dft": "Plane-wave PAW DFT in our DFT code, with a cutoff of 510 eV (around which the plane waves fade out), the single k-point (0.25, 0.25), Gaussian smearing of 0.02 eV and a dipole correction. Structures were converged on r²SCAN+rVV10's own forces, to 0.03 eV/Å unless a doubt says otherwise, by our optimiser, in which a learned potential only chooses the next point. Each energy is then a single point with a search for lower electronic states, magnetic ones included. The values in HSE06-D3(BJ), rev-vdW-DF2 and RPBE are such single points on r²SCAN+rVV10's structures, and not those methods' own minima or saddles. RPBE has no dispersion term, so can put a state that dispersion binds, as it does a large adsorbed molecule, far too high.", "search": "Each slab was relaxed by DFT from the built lattice, with no search for rebuilt forms, so a lower form may exist."}, "known_errors": ["This sort of step missed our check against measurements. Against 6 measured segregation enthalpies on Si(001) and Ge(001), r²SCAN+rVV10 was off by 0.29 eV on average (53% of their mean size), and too low in 4. On the same structures the error was 0.30 eV (53%) in HSE06-D3(BJ), 0.26 eV (47%) in rev-vdW-DF2, 0.28 eV (51%) in RPBE. Of 9 differences over 0.3 eV between those cases, r²SCAN+rVV10 had the right sign in 8, and was off by 0.39 eV (72%) on average. The references are all one laboratory's, from growth that may not have reached equilibrium, and no compound was checked.", "On our structures, mostly of non-metals, VASP's single points repeated 133 of r²SCAN+rVV10's barriers to 0.008 eV on average (1% of their mean size), and 159 reaction energies to 0.012 eV (1%). A finer k-mesh moved such values by under 0.01 eV on average (under 1%), and by 0.17 eV at most.", "Segregation energies can depend more on the k-mesh than that average, where the dopant gives a carrier. A dopant can also give its carrier to the surface's own states, and its energy then needn't have levelled off by the deep reference's layer.", "Energies are electronic ones, extrapolated to no smearing, with no zero-point, thermal or entropy terms and no spin–orbit coupling. They hold for this slab and coverage, and the slab's size wasn't varied for this case."], "doubts": ["Some of these results are doubtful; see the notes after them."], "values": [{"quantity": "segregation energy to the top atomic layer", "definition": "The neutral slab's energy with the S atom there, less that with it in the ninth atomic layer, so it's negative where the shallower site is favoured. There is one S atom to 229 Å² of the face, so neither state is the dilute bulk's. A state whose carrier was spread out was also relaxed from the structure and moments of one in which it's trapped.", "eV": {"r²SCAN+rVV10": -3.18, "HSE06-D3(BJ)": -3.45, "rev-vdW-DF2": -2.91, "RPBE": -2.96}, "agreement": "The slab's 3 methods with dispersion agree on the sign, and span 0.54 eV, or 17% of r²SCAN+rVV10's value. RPBE, without dispersion, has the same sign as r²SCAN+rVV10."}, {"quantity": "segregation energy to the second atomic layer", "definition": "As for the value before, at this site.", "eV": {"r²SCAN+rVV10": -1.3, "HSE06-D3(BJ)": -1.55, "rev-vdW-DF2": -1.06, "RPBE": -1.05}, "agreement": "The slab's 3 methods with dispersion agree on the sign, and span 0.49 eV, or 38% of r²SCAN+rVV10's value. RPBE, without dispersion, has the same sign as r²SCAN+rVV10."}, {"quantity": "segregation energy to the third atomic layer (between the dimer rows)", "definition": "As for the value before, at this site.", "eV": {"r²SCAN+rVV10": -0.2, "HSE06-D3(BJ)": -0.31, "rev-vdW-DF2": -0.13, "RPBE": -0.16}, "agreement": "The slab's 3 methods with dispersion agree on the sign, and span 0.18 eV, or 90% of r²SCAN+rVV10's value. RPBE, without dispersion, has the same sign as r²SCAN+rVV10."}, {"quantity": "segregation energy to the third atomic layer (under a dimer row)", "definition": "As for the value before, at this site.", "eV": {"r²SCAN+rVV10": -1.3, "HSE06-D3(BJ)": -1.46, "rev-vdW-DF2": -0.99, "RPBE": -1.0}, "agreement": "The slab's 3 methods with dispersion agree on the sign, and span 0.47 eV, or 36% of r²SCAN+rVV10's value. RPBE, without dispersion, has the same sign as r²SCAN+rVV10."}, {"quantity": "segregation energy to the fourth atomic layer (between the dimer rows)", "definition": "As for the value before, at this site.", "eV": {"r²SCAN+rVV10": -0.22, "HSE06-D3(BJ)": -0.23, "rev-vdW-DF2": -0.22, "RPBE": -0.2}, "agreement": "The slab's 3 methods with dispersion agree on the sign, and span 0.01 eV, or 5% of r²SCAN+rVV10's value. RPBE, without dispersion, has the same sign as r²SCAN+rVV10."}, {"quantity": "segregation energy to the fourth atomic layer (under a dimer row)", "definition": "As for the value before, at this site.", "eV": {"r²SCAN+rVV10": -1.72, "HSE06-D3(BJ)": -1.53, "rev-vdW-DF2": -1.37, "RPBE": -1.48}, "agreement": "The slab's 3 methods with dispersion agree on the sign, and span 0.35 eV, or 20% of r²SCAN+rVV10's value. RPBE, without dispersion, has the same sign as r²SCAN+rVV10."}, {"quantity": "segregation energy to the sixth atomic layer", "definition": "As for the value before, at this site.", "eV": {"r²SCAN+rVV10": -0.16, "HSE06-D3(BJ)": -0.23, "rev-vdW-DF2": -0.06, "RPBE": -0.09}, "agreement": "The slab's 3 methods with dispersion agree on the sign, and span 0.17 eV, or 106% of r²SCAN+rVV10's value. RPBE, without dispersion, has the same sign as r²SCAN+rVV10."}], "notes": ["HSE06-D3(BJ)'s values are less sure, since the program warned of the state “S in the top atomic layer”, the state “S in the second atomic layer”, the state “S in the third atomic layer (between the dimer rows)”, the state “S in the third atomic layer (under a dimer row)”, the state “S in the fourth atomic layer (between the dimer rows)”, the state “S in the fourth atomic layer (under a dimer row)”, the state “S in the sixth atomic layer” and the state “S in the ninth atomic layer” (dispersion reference change, gap may close).", "In rev-vdW-DF2 the atoms' moments differ much from r²SCAN+rVV10's in the state “S in the fourth atomic layer (between the dimer rows)” and the state “S in the ninth atomic layer”."], "states": {"about": "All of these are r²SCAN+rVV10's, unless a key names another method. An atom's number is its place in the cell, and a bonded neighbour is any atom within about 1.3 times the sum of the covalent radii, which at a saddle can be a mere contact. Bader's charges are left out where their basins were doubtful, and on a slab with covalent bonds between like atoms, where their signs can mislead. Löwdin's are on another scale, and are too positive by the electrons that their orbitals miss, as their mean shows. Atoms' moments are Hirshfeld's. A slab's gap and edges are those of the whole thin slab at its k-points, surface states and underside included, so they aren't the material's own. Those points omit Γ, so they can overstate even the slab's gap, and serve only to compare states. The dipole is the whole cell's, and is positive where its positive end is on top.", "each": [{"state": "S in the top atomic layer", "formula": "Si₂₂₃H₃₂S", "forms_relaxed_by_dft": 3, "bonded_neighbours_Å": {"S11": "Si27 2.28, Si23 2.28, Si12 2.44"}, "loewdin_charges_e": {"S11": -0.12, "mean of all atoms": 0.04}, "gap_eV": {"r²SCAN+rVV10": 0.7, "HSE06-D3(BJ)": 1.09}, "band_edges_from_the_vacuum_eV": {"r²SCAN+rVV10": {"highest_filled": -5.36, "lowest_empty": -4.67}, "HSE06-D3(BJ)": {"highest_filled": -5.55, "lowest_empty": -4.46}}, "dipole_e_Å": -0.35, "positions_Å": "S11 8.14 7.57 24.59; Si12 10.55 7.57 25.01; Si23 7.73 5.66 23.42; Si27 7.73 9.48 23.42"}, {"state": "S in the second atomic layer", "formula": "Si₂₂₃H₃₂S", "forms_relaxed_by_dft": 7, "bonded_neighbours_Å": {"S23": "Si39 2.27, Si38 2.33, Si7 2.45, Si11 2.45"}, "loewdin_charges_e": {"S23": 0.03, "mean of all atoms": 0.04}, "moments_muB": {"cell": 0.0, "Si12": 0.54, "Si8": -0.53}, "gap_eV": {"r²SCAN+rVV10": 0.53, "HSE06-D3(BJ)": 0.84}, "band_edges_from_the_vacuum_eV": {"r²SCAN+rVV10": {"highest_filled": -5.23, "lowest_empty": -4.7}, "HSE06-D3(BJ)": {"highest_filled": -5.34, "lowest_empty": -4.5}}, "dipole_e_Å": -0.41, "positions_Å": "Si7 8.07 3.92 24.93; Si11 8.01 7.48 24.92; S23 7.69 5.69 23.28; Si38 5.67 5.69 22.13; Si39 9.50 5.68 21.91"}, {"state": "S in the third atomic layer (between the dimer rows)", "formula": "Si₂₂₃H₃₂S", "forms_relaxed_by_dft": 3, "bonded_neighbours_Å": {"S38": "Si58 2.34, Si54 2.35, Si22 2.42, Si23 2.76"}, "loewdin_charges_e": {"S38": -0.05, "mean of all atoms": 0.04}, "moments_muB": {"cell": 0.0, "Si9": 0.38, "Si8": -0.35, "Si23": -0.14}, "gap_eV": {"r²SCAN+rVV10": 0.32, "HSE06-D3(BJ)": 0.5}, "band_edges_from_the_vacuum_eV": {"r²SCAN+rVV10": {"highest_filled": -4.94, "lowest_empty": -4.62}, "HSE06-D3(BJ)": {"highest_filled": -4.94, "lowest_empty": -4.43}}, "dipole_e_Å": -0.5, "positions_Å": "Si22 3.58 5.86 23.42; Si23 7.92 5.39 23.63; S38 5.62 5.69 22.13; Si54 5.66 3.77 20.78; Si58 5.65 7.59 20.77"}, {"state": "S in the third atomic layer (under a dimer row)", "formula": "Si₂₂₃H₃₂S", "forms_relaxed_by_dft": 3, "bonded_neighbours_Å": {"S39": "Si55 2.28, Si59 2.28, Si24 2.46, Si23 2.46"}, "loewdin_charges_e": {"S39": -0.02, "mean of all atoms": 0.04}, "moments_muB": {"cell": -2.0, "Si8": -0.52, "Si11": -0.52}, "gap_eV": {"r²SCAN+rVV10": 0.45, "HSE06-D3(BJ)": 0.75}, "band_edges_from_the_vacuum_eV": {"r²SCAN+rVV10": {"highest_filled": -5.19, "lowest_empty": -4.74}, "HSE06-D3(BJ)": {"highest_filled": -5.3, "lowest_empty": -4.55}}, "dipole_e_Å": -0.54, "positions_Å": "Si23 7.71 5.59 23.52; Si24 11.22 5.77 23.52; S39 9.46 5.68 21.80; Si55 9.46 3.77 20.56; Si59 9.47 7.58 20.56"}, {"state": "S in the fourth atomic layer (between the dimer rows)", "formula": "Si₂₂₃H₃₂S", "forms_relaxed_by_dft": 4, "bonded_neighbours_Å": {"S58": "Si75 2.40, Si74 2.41, Si42 2.48, Si38 2.48"}, "loewdin_charges_e": {"S58": -0.05, "mean of all atoms": 0.04}, "moments_muB": {"cell": 0.0, "Si8": 0.13, "Si16": 0.13, "Si6": -0.12, "Si9": -0.11}, "gap_eV": {"r²SCAN+rVV10": 0.17, "HSE06-D3(BJ)": 0.27}, "band_edges_from_the_vacuum_eV": {"r²SCAN+rVV10": {"highest_filled": -4.87, "lowest_empty": -4.69}, "HSE06-D3(BJ)": {"highest_filled": -4.8, "lowest_empty": -4.53}}, "dipole_e_Å": -0.57, "positions_Å": "Si38 5.67 5.61 22.30; Si42 5.68 9.53 22.30; S58 5.69 7.57 20.78; Si74 3.80 7.57 19.27; Si75 7.57 7.57 19.28"}, {"state": "S in the fourth atomic layer (under a dimer row)", "formula": "Si₂₂₃H₃₂S", "forms_relaxed_by_dft": 4, "bonded_neighbours_Å": {"S59": "Si75 2.20, Si76 2.20"}, "loewdin_charges_e": {"S59": -0.25, "mean of all atoms": 0.04}, "gap_eV": {"r²SCAN+rVV10": 0.39, "HSE06-D3(BJ)": 0.68}, "band_edges_from_the_vacuum_eV": {"r²SCAN+rVV10": {"highest_filled": -5.05, "lowest_empty": -4.66}, "HSE06-D3(BJ)": {"highest_filled": -5.14, "lowest_empty": -4.47}}, "dipole_e_Å": -0.44, "positions_Å": "S59 9.47 7.57 20.52; Si75 7.62 7.57 19.33; Si76 11.33 7.57 19.35"}, {"state": "S in the sixth atomic layer", "formula": "Si₂₂₃H₃₂S", "forms_relaxed_by_dft": 3, "bonded_neighbours_Å": {"S87": "Si102 2.32, Si71 2.33, Si75 2.34, Si103 2.77"}, "loewdin_charges_e": {"S87": -0.06, "mean of all atoms": 0.04}, "moments_muB": {"cell": 0.0, "Si103": -0.32}, "gap_eV": {"r²SCAN+rVV10": 0.17, "HSE06-D3(BJ)": 0.22}, "band_edges_from_the_vacuum_eV": {"r²SCAN+rVV10": {"highest_filled": -4.82, "lowest_empty": -4.66}, "HSE06-D3(BJ)": {"highest_filled": -4.71, "lowest_empty": -4.49}}, "dipole_e_Å": -0.6, "positions_Å": "Si71 7.47 3.77 19.40; Si75 7.42 7.60 19.42; S87 7.40 5.69 18.08; Si102 5.62 5.68 16.60; Si103 9.64 5.67 16.46"}, {"state": "S in the ninth atomic layer", "formula": "Si₂₂₃H₃₂S", "forms_relaxed_by_dft": 4, "bonded_neighbours_Å": {"S139": "Si122 2.39, Si151 2.39, Si155 2.40, Si123 2.54"}, "loewdin_charges_e": {"S139": -0.06, "mean of all atoms": 0.04}, "moments_muB": {"cell": 0.0, "Si123": -0.13}, "gap_eV": {"r²SCAN+rVV10": 0.14, "HSE06-D3(BJ)": 0.18}, "band_edges_from_the_vacuum_eV": {"r²SCAN+rVV10": {"highest_filled": -4.82, "lowest_empty": -4.68}, "HSE06-D3(BJ)": {"highest_filled": -4.69, "lowest_empty": -4.51}}, "dipole_e_Å": -0.86, "positions_Å": "Si122 5.65 7.57 15.23; Si123 9.59 7.57 15.37; S139 7.58 7.57 13.82; Si151 7.56 5.63 12.42; Si155 7.56 9.52 12.42"}]}, "notes_on_the_results": {"doubts": ["In the deep reference the dopant's carrier is spread out, while with the dopant in some shallower sites it's trapped on one other atom. Those values include that trapping, which a hybrid tends to favour.", "As DFT relaxed the state “S in the fourth atomic layer (under a dimer row)”, Si7–Si39 and Si15–Si43 formed, and Si39–S59 and Si43–S59 parted.", "The slab is bonded otherwise in the state “S in the fourth atomic layer (under a dimer row)” than in “S in the ninth atomic layer” (Si8–Si39 and Si16–Si43 formed, and Si39–S59 and Si43–S59 parted), so the energy between them includes that rebuilding.", "The program warned of the electronic state or energy of the state “S in the third atomic layer (under a dimer row)” (changed order).", "The program warned of the electronic state or energy of the state “S in the fourth atomic layer (between the dimer rows)” (unconfirmed state).", "The program warned of the electronic state or energy of the state “S in the sixth atomic layer” (unconfirmed state)."]}, "run_times": ["r²SCAN+rVV10 relaxation in our DFT code, with the learned potential PET-MAD choosing the steps, 41 runs (256 atoms): 139 to 2,567 s each on 16 vCPUs (AMD EPYC, Intel Xeon).", "r²SCAN+rVV10 single point in our DFT code, with a search for lower electronic states, 46 runs (256 atoms): 447 to 5,363 s each on 16 vCPUs (AMD EPYC, AMD EPYC 9755, Intel Xeon, Intel Xeon 6975P-C, Intel Xeon Platinum 8488C).", "a run of our DFT code that needed more memory, 5 runs (256 atoms): 618 to 1,861 s each on 16 vCPUs (Intel Xeon).", "r²SCAN+rVV10 relaxation in our DFT code, with the learned potential PET-MAD choosing the steps, 5 runs (256 atoms): 455 to 932 s each on 32 vCPUs (AMD EPYC, Intel Xeon).", "rev-vdW-DF2 single point in our DFT code, with a search for lower electronic states, 8 runs (256 atoms): 153 to 2,805 s each on 16 vCPUs (AMD EPYC, Intel Xeon).", "RPBE single point in our DFT code, with a search for lower electronic states, 8 runs (256 atoms): 123 to 1,007 s each on 16 vCPUs (AMD EPYC, Intel Xeon).", "HSE06-D3(BJ) single point in our DFT code, with a search for lower electronic states, 8 runs (256 atoms): 33 to 54 s each on one H100."]}